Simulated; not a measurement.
{"formula": "Ca5Ga4Al", "space_group": "P4/mmm", "property": "optical response and colour of a metal", "method": {"name": "r²SCAN", "program": "dft", "known_error": "In our tests on 21 metals, its reflectance near 633 nm missed the measured one by 4 percentage points in the median, but by 19 to 28 in copper, TiN and AuAl₂, and in an earlier test by 38 in VN."}, "notes": ["The spectrum is that of independent particles, without local fields or spin–orbit coupling. The free electrons' damping isn't calculated, but taken as 0.1 eV. The transitions between bands are smeared by 0.1 eV, and their lifetimes, which would smooth peaks and dips, are left out.", "A reflectance is a flat surface's at normal incidence, and the colour is that of its mirror reflection in daylight. They and ε are means over polarisations. The film is free-standing and has that mean ε, and the sunlight is AM1.5G. The sphere is far smaller than the wavelength, and a value for a range is a mean over photon energy. The dip is the lowest clear local minimum from 390 to 750 nm, and its place is only rough.", "The lowest plasmon is taken as the first energy at which ε₁ rises through zero with an ε₂ under 2, or under 5 if that zero is sharp. The strongest peak of energy loss can lie far higher. Over 8 eV ε₁ often grazes zero, so the plasmon can be many eV wide, and another zero could have counted. Its energy hasn't been tested against measurement."], "values": {"unscreened_plasma_energy_of_free_electrons_eV": 6.28, "least_unscreened_plasma_energy_over_polarisations_eV": 6.05, "polarisation_of_plasmon_and_onset": "none, as they are those of the mean ε", "lowest_plasmon_eV": 11.39, "interband_onset_eV": null, "reflectance_percent": {"450 nm": 56, "550 nm": 63, "633 nm": 67, "650 nm": 67}, "permittivity_at_633_nm": {"ε1": -11, "ε2": 14}, "dip_in_reflectance": {"wavelength_nm": 500, "reflectance_percent": 47}, "interband_ε2": {"0.5 eV": 5.2, "0.75 eV": 8.5, "1 eV": 12, "1.25 eV": 15, "1.5 eV": 19, "2 eV": 12, "3 eV": 9.1, "5 eV": 4.1}, "plasmonic_quality_−ε1/ε2_at_633_nm": 0.78, "colour_CIELAB": {"L*": 83, "a*": 6, "b*": 6, "C*": 9}, "sunlight_absorbed_by_an_opaque_piece_percent": 32, "daylight_through_a_10_nm_film_percent": 38, "width_of_hyperbolic_range_eV": 0.0, "absorption_of_a_small_sphere_in_water_um2_per_um3": {"400 to 700 nm": 23, "700 to 1350 nm": 6.0}, "mean_interband_ε2_from_800_to_2500_nm": 12}, "structure": {"cell": {"a": 3.655, "c": 18.341}, "sites": [["Ca", "1a", 0, 0, 0], ["Ca", "2g", 0, 0, 0.1984], ["Ca", "2g", 0, 0, 0.3958], ["Ga", "2h", 0.5, 0.5, 0.0988], ["Ga", "2h", 0.5, 0.5, 0.2986], ["Al", "1d", 0.5, 0.5, 0.5]], "relaxed_in": "r²SCAN", "starting_structure": "a calculated one from the Alexandria database"}, "ground_state": {"method": "r²SCAN", "program": "dft", "energy_above_hull_meV_per_atom": 74, "magnetic_order": "none"}, "notes_on_the_results": {"notes": ["The free electrons' plasma energy is 6.28 eV (6.4 across c and 6.1 along c). With the transitions between bands, the lowest plasmon lies at 11.39 eV, where the mean ε₁ rises through zero and ε₂, with the free electrons' part, is 0.33.", "Up to 8 eV, the mean ε₂ of the transitions between bands has local peaks of 19 at 1.5 eV and 11 at 2.7 eV. It is already over 1 at 0.3 eV, the lowest energy that is looked at, so no onset is given. A clear window, in which it stays under 1 just above the plasmon, is looked for only where the plasmon lies under 5 eV.", "Between 0.5 and 5 eV, a small sphere of it in water absorbs with its most prominent peak at 2.40 eV, where its cross-section for each volume is 32 μm² per μm³ and ε is −4.1 + 7.7i for the polarisation that absorbs most. By 5 eV that cross-section has risen further, to 102. The sphere's plasmon needs ε₁ near −3.5 and a small ε₂."]}, "run_times": {"this_property": ["r²SCAN single point with independent-particle optics (10 atoms, 288 k-points, 151 bands, k·p interpolation between the k-points): 2.4 min on 4 vCPUs (AMD EPYC)."]}}